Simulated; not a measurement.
{"reaction": "[Ni(H₂O)₆]²⁺ + HO₂⁻ ⇌ [Ni(HO₂)(H₂O)₅]⁺ + H₂O", "what": "Binding of HO₂⁻, to give Ni(II) with 1 × peroxide, at a net charge of +1", "ligand": {"name": "peroxide", "as_a_neutral_molecule": "H₂O₂", "SMILES_without_its_movable_protons,_and_with_its_donors_numbered": "[O-:1][O-:2]"}, "about": "An equilibrium in water at 25 °C and infinite dilution, of the sort that decides what wet etches, cleans and polishes dissolve and keep in solution. A complex here has one central atom, and is given in its lowest form found, with whatever number of bound waters that has. Ions and ligands are crossed to fill series, so many of these species would really precipitate, polymerise or react further, or form too slowly to be seen, and none of that is considered.", "series": ["Binding of HO₂⁻, to give M(II) with 1 × peroxide, at a net charge of +1", "Binding of L, with a charge of −1, to give Ni(II) with 1 × L, at a net charge of +1", "Binding of HO₂⁻, to give Ni(II) with n × peroxide, at a net charge of +2 − n"], "method": {"solvent": "There are two models of the water, both inside a continuum. The fuller one gives each solute 12 explicit outer waters, beyond any that are bound to its centre. The other has no outer waters. The continuum has no hydrogen bonds, and hydrates small or highly charged ions too weakly, so without outer waters a reaction that neutralises charge is often too favourable by many powers of ten.", "structures": "The learned potential OrbMol-v2, with a cheap continuum and corrections from DFT, searched the number of bound waters, the donors, the protons' places, the shape and the conformation. The lowest forms were then relaxed in B3LYP-D4 by PySCF, in C-PCM water with SMD's radii, with def2-SVP on H to F, def2-TZVP on heavier atoms (less the main groups' f functions), and diffuse functions on N, chalcogens and halogens. They were ranked by their free energy in ωB97M-V, the main method, less 8 kJ/mol for each bound water, which is our estimate of its gain from outer waters. The lowest was given outer waters, as were any close second and any likely form with one or two more bound waters, which may last only among outer ones. The lowest of those was then taken, by that method and the potential's vibrations, or by DFT's own where those were in doubt. It's used in every method. The model with no outer waters uses the form from which that cluster was begun, which needn't be its own lowest. Except under its clusters, a species is described below as it is with no outer waters.", "outer_waters": "The learned potential searched about 250 arrangements of the outer waters on that form, and B3LYP-D4 relaxed the whole of the likeliest cluster in which the solute keeps its protons and ligands. Its vibrations are from one-sided differences of DFT's forces, less the potential's estimate of their anharmonic error. A solute X has the chemical potential of X(H₂O)₁₂, less that of (H₂O)₁₂ at a twelfth of the liquid's concentration. One minimum so stands for the liquid's many arrangements. Bound waters may come off as it relaxes, which leaves more than 12 outer ones, and those further ones are subtracted at water's own chemical potential. The solute's conformation isn't searched again among the waters, so it may keep an inner hydrogen bond that they would really open. A free ligand, or an ion with only water's ligands, usually has the mean of two or three independent searches. Any CCSD(T) value with outer waters is ωB97M-V's, plus what CCSD(T) changes in the reaction without them, in which each proton is for this counted as H₃O⁺ less H₂O. There is none if a species has another form among the waters.", "free_energies": "All methods share the terms for nuclear motion: a rigid rotor with B3LYP-D4's unscaled harmonic vibrations, from differences of its forces, with Grimme's free-rotor entropy for modes under about 100 cm⁻¹. Small imaginary wavenumbers, which waters' nearly free turns often give, count as real. The terms include the spin's multiplicity and the symmetry number, which for a complex and its clusters is that of its donors on the nearest ideal polyhedron, halved if it's chiral and its ligand isn't. A linear complex has the whole molecule's, if that is larger. Other forms, conformers and orbital degeneracy aren't counted. Solutes are at 1 mol/L, and water is the pure liquid.", "energies": "Final energies are single points by PySCF, in the def2-TZVPD basis with density fitting, in SMD's continuum of water at 25 °C, with SMD18's radii for Br and I and at least 2 Å for each metal. Elements past Kr have def2's scalar-relativistic core potentials, and there is no other relativity, no spin–orbit coupling and no counterpoise correction. The second continuum is C-PCM, with 1.2 times the van der Waals radii (1.32 Å for H, and at least 2.4 Å for metals) and no surface tensions. The values in a vacuum are on the same structures. There most ions with two or more negative charges don't bind their last electrons, which only the basis holds in. Open shells are unrestricted. Several fillings of the centre's open shell were tried where its levels lie close.", "water": "With outer waters, a water molecule's chemical potential is the step from (H₂O)₁₂ to (H₂O)₁₃, by the means of about 16 searches of each. Without them, it's that of one molecule in the continuum, at 55.34 mol/L.", "properties": "Charges, spins and Wiberg's bond orders are of ωB97M-V's orbitals in SMD, in intrinsic atomic orbitals that are built on the free atoms' Hartree–Fock orbitals. The frontier levels are that calculation's too, where the lowest empty one is often a diffuse state, and the dipole is about the centre of mass.", "tests": "Of 464 species that were searched again with twice the starts, 13 came out over 14 kJ/mol lower with outer waters, which is 2.5 powers of ten in a constant, and 13 as much higher. The largest fall was 25 kJ/mol. Of 925 searches of outer waters on ions that had several, 1 ended over 25 kJ/mol above their middle one, or the lower of two. Such a stray is left out, but wouldn't be noticed in a complex with a ligand, which nearly always has only one. In 189 reactions with no outer waters, ωB97M-V/def2-QZVPPD was 2.9 kJ/mol from the main method on average (4.2% of their free energies' mean size). In 189 reactions with no outer waters, ωB97M-V by Psi4 was 0.9 kJ/mol from the main method on average (1.3% of their free energies' mean size).", "runs": "The runs below include those on rival forms, whose warnings needn't apply to the forms that are used."}, "results": [{"model": "with 12 outer waters", "equation": "[Ni(H₂O)₆]²⁺ + HO₂⁻ ⇌ [Ni(HO₂)(H₂O)₅]⁺ + H₂O", "known_error": "Against 553 binding constants that were measured, or follow from measured constants, ωB97M-V's values with 12 outer waters were 2.5 powers of ten off on average (50% of their mean size), with a mean error of +1.8. The other methods' average misses were: PBE0-D3(BJ) 3.3, r²SCAN-D4 2.9, CCSD(T) 2.5 (on 131). Between like-charged cases that differ only in the ion or the ligand, the 2741 changes were off by 67% of their measured mean size, and 92% of the 1754 of a power of ten or more had the right sign. Within one oxidation state, the 2708 changes were off by 67% of their measured mean size, and 92% of the 1736 of a power of ten or more had the right sign. The check of ωB97M-V, whose marks were 2 powers of ten, 50% and 85%, was missed. For the 172 with a ligand that we class, like this one, as binding by two donors, the mean error was +2.3, with a standard deviation of 1.8. For the 137 with this case's charges, the mean error was +1.3, with a standard deviation of 2.0. For the 43 with this ion, the mean error was +3.4, with a standard deviation of 2.5. Too few have this ligand to give an error for those.", "scatter": "Independent searches of one solute's outer waters scatter by about 6 kJ/mol, which here is a standard deviation of about 1.3 in the value.", "log₁₀ K of binding": {"ωB97M-V": 5.6, "PBE0-D3(BJ)": 5.6, "r²SCAN-D4": 5.8}, "agreement": "The 3 methods agree in sign, and span 0.2, or 4% of ωB97M-V's value. They share the structures and the model of the water, whose errors aren't in that spread."}, {"model": "with no outer waters", "equation": "[Ni(H₂O)₆]²⁺ + HO₂⁻ ⇌ [Ni(HO₂)(H₂O)₅]⁺ + H₂O", "known_error": "Against 553 binding constants that were measured, or follow from measured constants, ωB97M-V's values with no outer waters were 9.3 powers of ten off on average (185% of their mean size), with a mean error of +9.3. The other methods' average misses were: PBE0-D3(BJ) 10.0, r²SCAN-D4 10.1, LC-ωPBE-D3(BJ) 10.4, CCSD(T) 9.1 (on 188). Between like-charged cases that differ only in the ion or the ligand, the 2741 changes were off by 121% of their measured mean size, and 93% of the 1754 of a power of ten or more had the right sign. Within one oxidation state, the 2708 changes were off by 120% of their measured mean size, and 93% of the 1736 of a power of ten or more had the right sign. The check of ωB97M-V, whose marks were 2 powers of ten, 50% and 85%, was missed. For the 172 with a ligand that we class, like this one, as binding by two donors, the mean error was +9.8, with a standard deviation of 4.6. For the 137 with this case's charges, the mean error was +7.7, with a standard deviation of 4.2. For the 43 with this ion, the mean error was +9.3, with a standard deviation of 5.4. Too few have this ligand to give an error for those.", "log₁₀ K of binding": {"ωB97M-V": 11.0, "PBE0-D3(BJ)": 11.5, "r²SCAN-D4": 13.2, "LC-ωPBE-D3(BJ)": 11.1}, "agreement": "The 4 methods agree in sign, and span 2.2, or 20% of ωB97M-V's value. They share the structures and the model of the water, whose errors aren't in that spread.", "in_another_continuum": {"ωB97M-V in C-PCM": 17.9}}], "free_energy's_parts_kJ_per_mol": {"ωB97M-V energy in a vacuum": -949.3, "ωB97M-V SMD solvation": 874.4, "B3LYP-D4 nuclear motion, with spin and symmetry": 12.1, "total with no outer waters": -62.8, "ωB97M-V change to the model with outer waters": 31.1, "total with 12 outer waters": -31.8}, "species": [{"species": "[Ni(H₂O)₆]²⁺", "spin": "triplet", "spins_tried": ["triplet"], "ωB97M-V_⟨S²⟩": 2.003, "coordination_number": 6, "shape": "octahedral", "bonds_to_the_centre": [{"donor": "H₂O", "B3LYP-D4_lengths_Å": [2.083, 2.084, 2.085, 2.086, 2.086, 2.088], "ωB97M-V_bond_orders": [0.17, 0.17, 0.17, 0.17, 0.17, 0.16]}], "ωB97M-V_charges_e": {"Ni": 1.42, "H₂O, on average": 0.1}, "ωB97M-V_spin_on_the_centre": 1.78, "most_positive_proton": {"on": "O", "ωB97M-V_charge_e": 0.436, "B3LYP-D4_bond_length_Å": 0.972}, "ωB97M-V_levels_eV": {"highest filled": -11.33, "lowest empty": 0.349}, "ωB97M-V_dipole_D": 3.65, "ωB97M-V_SMD_solvation_energy_kJ_per_mol": -916.6, "B3LYP-D4_zero_point_energy_kJ_per_mol": 390.5, "B3LYP-D4_symmetric_stretch_of_the_bonds_to_the_centre_cm⁻¹": 361, "symmetry_number": 24, "searched": {"relaxations by the learned potential": 264, "constitutions ranked by DFT": 7, "forms that DFT began to relax": 5}, "its_clusters_with_outer_waters": [{"hydrogen_bonds_given_to_the_outer_waters": 12, "hydrogen_bonds_taken_from_them": 6, "ωB97M-V_charge_on_them_e": 0.51, "B3LYP-D4_bonds_to_the_centre_Å": {"H₂O": [2.1, 2.103, 2.104, 2.112, 2.113, 2.114]}, "ωB97M-V_chemical_potential_less_that_with_no_outer_waters_kJ_per_mol": -19.2}, {"hydrogen_bonds_given_to_the_outer_waters": 12, "hydrogen_bonds_taken_from_them": 5, "ωB97M-V_charge_on_them_e": 0.55, "B3LYP-D4_bonds_to_the_centre_Å": {"H₂O": [2.098, 2.099, 2.101, 2.102, 2.119, 2.124]}, "ωB97M-V_chemical_potential_less_that_with_no_outer_waters_kJ_per_mol": -19.9}, {"hydrogen_bonds_given_to_the_outer_waters": 12, "hydrogen_bonds_taken_from_them": 5, "ωB97M-V_charge_on_them_e": 0.56, "B3LYP-D4_bonds_to_the_centre_Å": {"H₂O": [2.079, 2.094, 2.108, 2.108, 2.121, 2.14]}, "ωB97M-V_chemical_potential_less_that_with_no_outer_waters_kJ_per_mol": -19.3}]}, {"species": "HO₂⁻", "spin": "singlet", "the_ligands'_movable_protons_are_on": {"O": 1}, "most_positive_proton": {"on": "O", "ωB97M-V_charge_e": 0.394, "B3LYP-D4_bond_length_Å": 0.971}, "ωB97M-V_most_negative_donor's_charge_e": -0.85, "ωB97M-V_levels_eV": {"highest filled": -8.121, "lowest empty": 1.699}, "ωB97M-V_dipole_D": 3.72, "ωB97M-V_SMD_solvation_energy_kJ_per_mol": -365.7, "B3LYP-D4_zero_point_energy_kJ_per_mol": 34.9, "symmetry_number": 1, "searched": {"relaxations by the learned potential": 88, "constitutions ranked by DFT": 1, "forms that DFT began to relax": 3}, "its_clusters_with_outer_waters": [{"hydrogen_bonds_given_to_the_outer_waters": 1, "hydrogen_bonds_taken_from_them": 5, "ωB97M-V_charge_on_them_e": -0.4, "ωB97M-V_chemical_potential_less_that_with_no_outer_waters_kJ_per_mol": -34.4}, {"hydrogen_bonds_given_to_the_outer_waters": 1, "hydrogen_bonds_taken_from_them": 5, "ωB97M-V_charge_on_them_e": -0.4, "ωB97M-V_chemical_potential_less_that_with_no_outer_waters_kJ_per_mol": -32.3}, {"hydrogen_bonds_given_to_the_outer_waters": 1, "hydrogen_bonds_taken_from_them": 4, "ωB97M-V_charge_on_them_e": -0.36, "ωB97M-V_chemical_potential_less_that_with_no_outer_waters_kJ_per_mol": -36.6}]}, {"species": "[Ni(HO₂)(H₂O)₅]⁺", "spin": "triplet", "spins_tried": ["triplet"], "ωB97M-V_⟨S²⟩": 2.003, "coordination_number": 6, "shape": "octahedral", "opposite_each_other": ["H₂O and H₂O", "H₂O and H₂O", "H₂O and O of HO₂"], "bonds_to_the_centre": [{"donor": "O of HO₂", "B3LYP-D4_lengths_Å": [1.998], "ωB97M-V_bond_orders": [0.28]}, {"donor": "H₂O", "B3LYP-D4_lengths_Å": [2.103, 2.109, 2.113, 2.117, 2.119], "ωB97M-V_bond_orders": [0.16, 0.15, 0.15, 0.15, 0.14]}], "ωB97M-V_charges_e": {"Ni": 1.38, "HO₂": -0.76, "H₂O, on average": 0.08}, "ωB97M-V_spin_on_the_centre": 1.76, "the_ligands'_movable_protons_are_on": {"O": 1}, "most_positive_proton": {"on": "O", "ωB97M-V_charge_e": 0.433, "B3LYP-D4_bond_length_Å": 0.971}, "ωB97M-V_levels_eV": {"highest filled": -9.081, "lowest empty": 0.497}, "ωB97M-V_dipole_D": 10.33, "ωB97M-V_SMD_solvation_energy_kJ_per_mol": -377.0, "B3LYP-D4_zero_point_energy_kJ_per_mol": 368.1, "symmetry_number": 4, "searched": {"relaxations by the learned potential": 396, "constitutions ranked by DFT": 36, "forms that DFT began to relax": 8}, "other_forms": [{"form": "[Ni(HO₂)(H₂O)₄]⁺", "spin": "triplet", "shape": "square pyramidal", "donors": {"O of HO₂": 1, "H₂O": 4}, "the_ligands'_movable_protons_are_on": {"O": 1}, "free_energy_above_it_with_no_outer_waters_kJ_per_mol": {"ωB97M-V": 19.5, "PBE0-D3(BJ)": 14.2, "r²SCAN-D4": 20.4, "LC-ωPBE-D3(BJ)": 13.0}}], "B3LYP-D4_harmonic_wavenumbers_cm⁻¹": "16 54 79 106 114 122 139 145 146 154 163 166 177 210 254 256 294 310 319 332 338 427 436 440 446 450 464 554 565 573 575 595 840 893 1277 1573 1576 1578 1581 1586 3384 3733 3747 3752 3752 3753 3797 3822 3825 3826 3828", "B3LYP-D4_atoms_Å": "Ni 0.000 0.000 0.000; O -1.341 0.238 -2.520; O -0.636 1.082 -1.554; O -1.607 0.690 1.192; O 1.711 -0.648 -1.058; O -1.078 -1.663 -0.701; O 0.701 -1.130 1.650; O 1.114 1.667 0.655; H 0.691 -0.648 2.493; H -1.869 -1.863 -0.176; H -2.021 0.009 1.747; H 1.832 -1.611 -1.057; H 2.041 1.465 0.857; H -0.685 0.116 -3.228; H 0.186 -1.937 1.815; H 1.650 -0.401 -1.996; H -1.405 -1.227 -1.527; H -2.323 1.033 0.632; H 0.758 2.072 1.462", "its_clusters_with_outer_waters": [{"hydrogen_bonds_given_to_the_outer_waters": 10, "hydrogen_bonds_taken_from_them": 5, "ωB97M-V_charge_on_them_e": 0.28, "B3LYP-D4_bonds_to_the_centre_Å": {"O of HO₂": [2.042], "H₂O": [2.085, 2.097, 2.11, 2.119, 2.149]}, "ωB97M-V_chemical_potential_less_that_with_no_outer_waters_kJ_per_mol": -31.8}], "the_first_cluster's_B3LYP-D4_atoms_Å": "Ni 0.000 0.000 0.000; O -1.561 0.496 -2.394; O -0.454 1.097 -1.661; O -1.774 0.704 0.869; O 1.794 -0.785 -0.884; O -1.133 -1.616 -0.773; O 0.435 -1.180 1.695; O 1.206 1.537 0.731; H 0.409 -0.626 2.511; H -1.712 -1.962 -0.057; H -2.027 0.336 1.746; H 1.634 -1.715 -1.186; H 2.069 1.147 1.015; H -1.131 0.200 -3.238; H -0.301 -1.821 1.797; H 1.984 -0.263 -1.699; H -1.674 -1.111 -1.420; H -1.869 1.682 0.952; H 0.827 2.002 1.521; O -2.031 -2.526 1.647; H -2.350 -1.887 2.324; H -2.311 -3.405 1.944; O 1.691 5.094 1.951; H 1.731 4.770 1.016; H 2.614 5.146 2.242; O 0.141 2.978 2.775; H 0.741 3.752 2.639; H -0.680 3.210 2.282; O -0.180 -0.326 -4.631; H -0.426 0.137 -5.447; H 0.646 0.111 -4.326; O 0.140 0.467 3.889; H 0.205 1.409 3.602; H 0.646 0.395 4.712; O -0.958 3.640 -1.403; H -1.451 3.966 -2.170; H -0.811 2.649 -1.551; O 3.474 0.073 1.123; H 4.292 0.463 0.780; H 3.072 -0.400 0.359; O 1.745 0.876 -3.058; H 0.900 1.107 -2.561; H 2.247 1.700 -3.149; O 1.679 3.965 -0.569; H 0.785 4.065 -0.963; H 1.638 3.055 -0.199; O 0.908 -3.227 -1.689; H 0.048 -2.847 -1.399; H 1.079 -3.963 -1.081; O -1.969 3.429 1.073; H -2.844 3.826 1.196; H -1.684 3.641 0.145; O -2.390 -0.390 3.334; H -3.103 -0.008 3.867; H -1.541 -0.089 3.737"}], "run_times": ["a search by a learned potential (OrbMol-v2, with a cheap continuum), with single points by B3LYP-D4 in C-PCM water in PySCF, 4 runs (3 to 19 atoms): 18 to 279 s each on 8 vCPUs (AMD EPYC, Intel Xeon).", "relaxation of the likeliest forms by B3LYP-D4 in C-PCM water, in PySCF, 5 runs (16 to 19 atoms): 101 to 757 s each on 8 vCPUs (AMD EPYC, Intel Xeon).", "a search by a learned potential (OrbMol-v2, with a cheap continuum), with single points and forces by B3LYP-D4 in C-PCM water in PySCF, 3 runs (19 atoms): 189 to 365 s each on 8 vCPUs (AMD EPYC, Intel Xeon).", "relaxation of the likeliest forms by B3LYP-D4 in C-PCM water, in PySCF, 2 runs (3 atoms): 17 to 31 s each on 4 vCPUs (AMD EPYC).", "vibrations by B3LYP-D4 in C-PCM water, in PySCF, 2 runs (3 atoms): 5 to 7 s each on 4 vCPUs (AMD EPYC).", "def2-TZVPD single points in PySCF, in four functionals in SMD water, and in ωB97M-V also in C-PCM and a vacuum, 11 runs (3 to 19 atoms): 11 to 693 s each on 4 vCPUs (AMD EPYC, Intel Xeon).", "vibrations by B3LYP-D4 in C-PCM water, in PySCF, 3 runs (16 to 19 atoms): 258 to 353 s each on 16 vCPUs (AMD EPYC).", "a search of outer waters by a learned potential (OrbMol-v2, with a cheap continuum), 7 runs (39 to 55 atoms): 526 to 1,250 s each on 32 vCPUs (AMD EPYC, Intel Xeon).", "relaxation with outer waters by B3LYP-D4 in C-PCM water, in PySCF, 7 runs (39 to 55 atoms): 289 to 1,260 s each on 16 vCPUs (AMD EPYC, Intel Xeon).", "vibrations with outer waters by B3LYP-D4 in C-PCM water, in PySCF, 15 runs (39 to 55 atoms): 663 to 2,231 s each on 32 vCPUs (AMD EPYC, Intel Xeon).", "def2-TZVPD single points in PySCF, in three functionals in SMD water, 4 runs (55 atoms): 1,381 to 1,547 s each on 16 vCPUs (AMD EPYC, Intel Xeon).", "def2-TZVPD single points in PySCF, in three functionals in SMD water, 3 runs (39 atoms): 1,070 to 1,214 s each on 8 vCPUs (AMD EPYC)."]}